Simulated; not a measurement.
{"formula": "CsTlNbBr6", "space_group": "C2/c", "property": "effective masses", "method": {"name": "r²SCAN+rVV10 without spin–orbit coupling or phonons, as the bare bands' conductivity masses, averaged over each edge's carriers at 300 K", "program": "The DFT code and BoltzTraP2 26.3.1"}, "notes": ["A carrier's mass is the harmonic mean over directions.", "The distance to the next band is the least at one k-point, among the states within 0.1 eV of the edge.", "A density-of-states mass is that of one band with both spins which would hold as many carriers.", "Spin–orbit coupling on its heavy atoms can change the masses markedly.", "The moments are held in their order, which a real crystal may have lost at 300 K. Another order, even of nearly the same energy, can halve or double a heavy mass.", "Coordinates of k are in the reciprocal axes of the conventional cell.", "The remaining notes are on the crystal's structure and ground state.", "Without a U, the gap in r²SCAN+rVV10 of a compound with moments on an open d shell can be several times too narrow.", "r²SCAN+rVV10 can choose the wrong magnetic order, or give one to a crystal that really has none."], "caution": "Some of these results are doubtful; see the notes after them.", "values": {"electron_mass_mₑ": 6.4, "electron_masses_by_direction_mₑ": {"at 6° from the normal to the bc plane": 3.7, "at 6° from c": 9.7, "along b": 11}, "electron_density_of_states_mass_mₑ": 6.4, "effective_density_of_conduction_states_at_300_K_per_cm3": 4e+20, "conduction_bottom_at": "near k = (0.43, 0, −0.26)", "distance_to_the_next_conduction_band_of_its_spin_eV": 0.0, "distance_to_the_conduction_bottom_of_the_other_spin_eV": 0.47, "hole_mass_mₑ": 3.9, "hole_masses_by_direction_mₑ": {"along b": 2.7, "at 2° from the normal to the bc plane": 2.7, "at 2° from c": 41}, "hole_density_of_states_mass_mₑ": 2.6, "effective_density_of_valence_states_at_300_K_per_cm3": 1e+20, "valence_top_at": "zone-boundary point k = (0, 1, 0)", "distance_to_the_next_valence_band_of_its_spin_eV": 0.0, "distance_to_the_valence_top_of_the_other_spin_eV": 1.54}, "structure": {"cell": {"a": 8.681, "b": 11.274, "c": 13.771, "beta": 95.61}, "sites": [["Cs", "4a", 0, 0, 0], ["Tl", "4e", 0, 0.2581, 0.25], ["Nb", "4e", 0, 0.6532, 0.25], ["Br", "8f", 0.1561, 0.4882, 0.3448], ["Br", "8f", 0.1783, 0.192, 0.8459], ["Br", "8f", 0.1792, 0.3385, 0.6127]], "relaxed_in": "r²SCAN+rVV10", "starting_structure": "a calculated one from the Alexandria database"}, "ground_state": {"method": "r²SCAN+rVV10", "program": "dft", "energy_above_hull_meV_per_atom": 98, "magnetic_order": "ferromagnetic", "kind_of_order_is_decided_in_this_method": false}, "notes_on_the_results": {"notes": ["The gap of these bands, 0.39 eV, is well under HSE06's, 1.40, so their edges may be other states than the real ones, or have other shapes.", "The remaining notes are on the crystal's structure and ground state.", "The crystal's relaxation began in space group P-31c with 18 atoms in the primitive cell, and didn't keep that symmetry.", "The magnetic order is undecided, since the lowest states are too close to rank with confidence."], "on_the_method": {"known_error": "We have no test on magnets or on bands as narrow as its electrons' and holes', whose masses depend strongly on the functional, and whose real carriers often hop as small polarons."}}, "run_times": {"this_property": ["r²SCAN+rVV10 single point with band energies, 6 runs (18 atoms, 72 k-points, spin-polarised): from 29 s (bands at 1 k-point) to 2.8 min (bands at 320 k-points) on 16 vCPUs (Intel Xeon), summing to 8.5 min.", "BoltzTraP2, band interpolation and Boltzmann transport (18 atoms, 7 bands, 285 irreducible k-points): 3 s on 4 vCPUs (AMD EPYC).", "Together these used 2.3 vCPU-hours."]}}